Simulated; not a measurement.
{"formula": "Ag3OF2", "space_group": "Pnma", "property": "band gap", "method": {"name": "HSE06, without phonons or spin–orbit coupling", "program": "dft", "known_error": "We have no test on such magnets, and in our tests on 44 magnetic insulators of 3d metals HSE06 missed the measured gap by 0.7 eV on average."}, "notes": ["Whether the gap is direct is judged in the zone of the magnetic cell, which is twice as large as the crystal's primitive cell and folds its bands.", "The remaining notes are on the crystal's structure and ground state.", "Without a U, r²SCAN can turn an insulating oxide or halide with moments into a metal.", "r²SCAN can give a metal moments that are too large, or that the real one lacks, and can choose the wrong order."], "values": {"band_gap_eV": 0.42, "gap_type": "indirect", "least_direct_gap_eV": 0.6, "sizes_of_the_largest_moments_within_atomic_spheres_μB": {"O": 0.35, "Ag": 0.35}}, "structure": {"cell": {"a": 6.591, "b": 4.71, "c": 10.594}, "sites": [["Ag", "4c", 0.1078, 0.25, 0.0901], ["Ag", "4c", 0.136, 0.25, 0.7519], ["Ag", "4c", 0.1822, 0.25, 0.4453], ["O", "4c", 0.3866, 0.25, 0.6144], ["F", "4c", 0.3792, 0.25, 0.9194], ["F", "4c", 0.4325, 0.25, 0.2053]], "relaxed_in": "r²SCAN", "starting_structure": "a calculated one from the Alexandria database"}, "ground_state": {"method": "r²SCAN", "program": "dft", "energy_above_hull_meV_per_atom": 48, "band_gap_eV": 0.0, "magnetic_order": "antiferromagnetic"}, "run_times": {"this_property": ["HSE06 single point with band energies, 5 runs (48 atoms, 8 k-points, spin-polarised): from 3.1 min (bands at 9 k-points) to 6.0 min (bands at 15 k-points) on 32 vCPUs (Intel Xeon), summing to 24 min.", "PBEsol+U single point (48 atoms, 4 k-points, spin-polarised): 29 s on 4 vCPUs (Intel Xeon).", "HSE06 single point (48 atoms, 8 k-points, spin-polarised): 65 s on 32 vCPUs (Intel Xeon).", "Together these used 13 vCPU-hours."]}}